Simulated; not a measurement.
{"material": "amorphous Hf₃₇Al₃₃La₃₀ oxide", "nominal_atomic_percent": {"Al": 12.29, "Hf": 13.78, "La": 11.17, "O": 62.76}, "how_its_cells_were_made": "The learned potential PET-MAD-S 1.6 cooled 6 melts of about 102 atoms (starting temperature 4300 to 4500 K) at 94 to 99 K/ps, with its pressure corrected to DFT's, to 45% of their starting temperature, and then to 300 K in a few ps. VASP, in r²SCAN+rVV10 without spin, then relaxed each glass's atoms and volume at 0 K. Springs kept the hot anions from pairing. So fast a quench leaves more disorder than a real glass has, and the composition may really crystallise or unmix.", "cell": "Number 5 of 6. One cell's values scatter about the glass's.", "atoms_in_the_cell": {"Al": 13, "Hf": 14, "La": 11, "O": 64}, "structure": {"method": "A learned potential's quench, last relaxed in r²SCAN+rVV10 by our DFT code.", "cubic_cell_side_angstrom": 11.14, "positions_angstrom": {"Al": [[3.9, 5.39, 9.28], [6.0, 7.19, 11.04], [1.18, 5.43, 10.66], [5.87, 9.52, 8.8], [8.8, 6.36, 9.02], [6.19, 6.55, 8.42], [6.77, 2.26, 9.47], [2.25, 10.8, 1.53], [0.38, 10.46, 4.22], [4.04, 2.13, 2.12], [5.49, 0.98, 4.04], [0.69, 7.79, 5.62], [5.33, 3.89, 0.5]], "Hf": [[2.75, 9.74, 8.23], [10.06, 3.03, 9.79], [0.26, 7.38, 8.42], [10.41, 2.29, 4.53], [6.55, 7.6, 3.32], [11.0, 0.94, 7.55], [6.83, 3.66, 4.02], [9.79, 7.58, 3.03], [7.71, 1.0, 6.89], [0.49, 5.09, 3.8], [7.47, 1.79, 1.13], [1.28, 8.37, 0.37], [8.27, 10.68, 3.41], [1.34, 4.44, 7.28]], "La": [[8.82, 10.37, 10.03], [5.51, 10.18, 1.02], [0.18, 1.64, 1.31], [3.6, 9.81, 4.44], [3.33, 1.83, 9.79], [3.85, 6.53, 5.93], [8.45, 8.78, 6.67], [8.94, 4.24, 6.75], [4.36, 2.71, 6.47], [8.36, 5.15, 0.85], [3.81, 6.16, 2.16]], "O": [[11.02, 3.01, 7.98], [6.81, 2.69, 5.95], [2.53, 2.95, 8.03], [10.32, 5.69, 2.39], [3.36, 8.87, 6.63], [9.43, 8.03, 8.91], [8.1, 7.27, 1.96], [9.18, 4.81, 9.79], [1.56, 6.7, 6.74], [4.76, 6.86, 9.78], [7.13, 3.6, 2.09], [6.49, 9.0, 10.39], [7.05, 1.28, 3.26], [1.67, 8.58, 9.4], [4.15, 3.99, 10.26], [5.52, 7.92, 1.47], [4.85, 0.43, 5.55], [8.84, 3.68, 4.38], [9.26, 2.6, 0.54], [0.32, 0.64, 5.44], [7.3, 6.55, 9.98], [6.84, 3.42, 10.74], [8.23, 2.45, 8.49], [3.02, 9.23, 1.42], [0.56, 3.77, 10.81], [4.95, 5.36, 7.78], [7.17, 0.84, 10.45], [2.19, 6.02, 3.81], [7.85, 10.85, 5.4], [9.46, 10.87, 7.7], [5.34, 1.87, 0.9], [8.13, 7.93, 4.48], [11.0, 8.32, 1.67], [9.75, 1.08, 3.12], [4.92, 2.67, 3.89], [10.55, 1.04, 9.7], [9.99, 9.64, 3.82], [4.62, 7.74, 4.09], [4.32, 10.32, 9.26], [1.38, 9.07, 4.67], [0.99, 10.46, 0.33], [2.1, 5.5, 9.06], [6.05, 8.16, 7.68], [3.98, 3.86, 1.76], [2.17, 6.43, 0.6], [2.86, 4.43, 5.98], [9.45, 1.88, 6.29], [6.25, 5.57, 4.08], [0.51, 3.14, 3.12], [1.4, 0.03, 3.0], [7.78, 6.14, 7.55], [2.7, 1.36, 1.04], [5.37, 1.97, 8.49], [0.1, 4.07, 5.58], [0.07, 6.8, 10.42], [10.54, 5.69, 7.84], [4.29, 0.4, 2.83], [5.86, 5.58, 0.82], [6.44, 9.7, 3.22], [10.93, 8.63, 6.87], [1.74, 0.24, 8.0], [8.1, 10.9, 1.35], [10.74, 6.79, 4.69], [7.07, 10.58, 8.11]]}}, "density": {"method": "The volume that VASP's r²SCAN+rVV10 gave after the learned potential's quench.", "known_error": "It was 4% from the measured density (root mean square) in 45 oxide glasses and dense films.", "g_per_cm3": 6.49}, "thermal_conductivity": {"method": "Calculated by the harmonic theory of Allen and Feldman, in r²SCAN+rVV10 without spin, by our plane-wave PAW DFT code. That relaxed the cell's atoms again at its volume, to 0.003 eV/Å, and found its force constants by perturbation theory, at 500 eV and Γ. They were interpolated to 4×4×4 wavevectors, with the long-ranged forces of the Born charges. A mode's diffusivity sums its couplings to the others by the heat flux, and we gave that sum's delta function a Gaussian's standard deviation of 1.1 meV, which is four spacings of the lower half of the modes. The modes have Bose–Einstein statistics, and the structure is frozen at every temperature. Anharmonicity, the long free paths of sound waves, any electrons' heat and a film's interfaces are left out.", "known_error": "It usually reads low, and it failed its check on films. For about 55 bulk oxide glasses at room temperature, it gave a median 0.8 of the measured value, and 0.65 to 1.1 for eight in ten. About a quarter of those were measured as diffusivities, which we multiplied by our own heat capacities. For 19 oxide and nitride films the median was 0.8 too, but that range was 0.5 to 1.6, and it predicted the changes between one laboratory's films no better than assuming none. In–Zn and In–Ga–Zn oxides read 0.45 to 0.75, and no oxide of Hf or Zr could be checked. Other temperatures are nearly unchecked, and the cold values can be much lower still, as Si₃N₄'s was at 100 K.", "at_300_k_w_per_m_k": 0.791, "along_x_y_and_z_at_300_k_w_per_m_k": [0.785, 0.85, 0.738], "by_temperature_w_per_m_k": {"100 K": 0.393, "150 K": 0.542, "200 K": 0.652, "250 K": 0.733, "300 K": 0.791, "400 K": 0.864, "500 K": 0.905, "600 K": 0.93}}, "dielectric_response": {"method": "Perturbation theory in r²SCAN+rVV10 by our DFT code, on a shifted 2×2×2 mesh, with the ions' part from the harmonic modes at Γ. One soft mode can dominate that part in a cell.", "known_error": "These weren't themselves checked against measurements. In 356 oxide cells both constants were a median 2% above those of a method in VASP, whose static constant erred by about 25% against measured oxides. That one was 1.6 to 1.8 times too high for five of nine films with much La or Zr, and only 0.4 to 0.6 of the four highest measured constants, those of Nb₂O₅, SrTa₂O₆, LaLuO₃ and a bismuth borate.", "electronic_dielectric_constant": 3.78, "static_dielectric_constant": 17.4, "mean_born_charges_e": {"Al": 2.81, "Hf": 4.68, "La": 4.14, "O": -2.31}}, "run_times": ["r²SCAN+rVV10 relaxation, perturbation theory with a field and Allen–Feldman sums in our DFT code (102 atoms): 847 s on 16 vCPUs (AMD EPYC)."]}